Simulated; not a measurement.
{"formula": "YMnGa4", "space_group": "Cmcm", "property": "electric field gradients and quadrupole couplings", "method": {"name": "r²SCAN", "program": "dft", "known_error": "In our tests on 74 crystals, none a known magnet or with a U, 83 quadrupole couplings lay typically 10% from the measured ones, but small ones can be far off, and in four salts with nearly degenerate d orbitals Fe's Mössbauer splittings were mostly 1.6 to 3 times too large."}, "notes": ["The gradients are for atoms at rest. Vzz is the tensor's principal value of largest size. A coupling is the size of eQVzz/h, for the isotope's tabulated quadrupole moment Q (Stone, IAEA, INDC(NDS)-0833, 2021). A site's number counts its element's sites in the structure's order.", "The gradients are those of the magnetic state, whose order, uneven filling of the orbitals or slight distortion can give a site a gradient or an asymmetry that the structure's symmetry forbids. Where it makes a site's atoms differ, the largest is given. An NQR line leaves out the hyperfine field of that order, which would split it.", "The remaining notes are on the crystal's structure and ground state.", "r²SCAN can give a metal moments that are too large, or that the real one lacks, and can choose the wrong order."], "caution": "Some of these results are doubtful; see the notes after them.", "structure": {"cell": {"a": 4.16, "b": 16.183, "c": 6.377}, "sites": [["Y", "4c", 0, 0.3911, 0.25], ["Mn", "4c", 0, 0.7279, 0.25], ["Ga", "4a", 0, 0, 0], ["Ga", "4c", 0, 0.574, 0.25], ["Ga", "8f", 0, 0.1727, 0.0487]], "relaxed_in": "r²SCAN", "starting_structure": "a calculated one from the Alexandria database"}, "values": {"sites": {"Y": {"Vzz_1e21_V_per_m2": -1.91, "asymmetry": 0.46}, "Mn": {"Vzz_1e21_V_per_m2": -3.21, "asymmetry": 0.24, "isotope": "55Mn", "quadrupole_coupling_size_MHz": 25.7, "highest_NQR_line_MHz": 7.61}, "Ga1": {"Vzz_1e21_V_per_m2": -5.67, "asymmetry": 0.98, "isotope": "69Ga", "quadrupole_coupling_size_MHz": 23.4, "highest_NQR_line_MHz": 13.4}, "Ga2": {"Vzz_1e21_V_per_m2": -8.52, "asymmetry": 0.56, "Vzz_axis": "along b (towards a neighbouring Mn)", "isotope": "69Ga", "quadrupole_coupling_size_MHz": 35.2, "highest_NQR_line_MHz": 18.5}, "Ga3": {"Vzz_1e21_V_per_m2": 6.37, "asymmetry": 0.43, "Vzz_axis": "at 45° to its shortest bond (to Mn)", "isotope": "69Ga", "quadrupole_coupling_size_MHz": 26.3, "highest_NQR_line_MHz": 13.6}}}, "ground_state": {"method": "r²SCAN", "program": "dft", "energy_above_hull_meV_per_atom": 76, "magnetic_order": "antiferromagnetic"}, "notes_on_the_results": {"notes": ["By Löwdin's projections, Ga1's p orbital along the axis of Vzz holds 0.76 electrons, and the two across it 0.63 each on average; Ga2's p orbital along the axis of Vzz holds 0.82 electrons, and the two across it 0.65 each on average; Ga3's p orbital along the axis of Vzz holds 0.70 electrons, and the two across it 0.83 each on average. These counts move charge from anions to cations, so they compare only between sites with like neighbours, and to about 0.03 electron. In our tests an imbalance of under 0.2 electron followed the gradient poorly.", "At Y and Mn, a coarser mesh of k-points may change the gradient by up to a quarter, or by 0.04 × 10²¹ V/m² where it is small.", "Where the asymmetry is near 1, Vzz's sign and axis say little."]}, "run_times": {"this_property": ["r²SCAN single point with electric field gradients, 2 runs (24 atoms, spin-polarised): 35 s (192 k-points) and 96 s (462 k-points) on 16 vCPUs.", "r²SCAN single point (24 atoms, 192 k-points, spin-polarised): 95 s on 16 vCPUs (Intel Xeon).", "Together these used 60 vCPU-minutes."]}}